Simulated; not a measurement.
{"formula": "Y3Ir2", "space_group": "P-3m1", "property": "Mössbauer parameters", "of": {"nucleus": "193Ir"}, "method": {"name": "r²SCAN", "program": "dft", "known_error": "These runs use's own PAW data, which differ from the ground state's."}, "notes": ["Spin–orbit coupling is left out, which can move the gradients at and beside Ir. In our tests it moved some heavy elements' by next to nothing, and Bi's in Bi₂Se₃ by over half."], "values": {"sites": {"Ir": {"isomer_shift_mm_per_s": 2.23, "quadrupole_splitting_mm_per_s": -1.29, "Vzz_1e21_V_per_m2": -8.37, "asymmetry": 0, "Vzz_axis": "along c (towards a neighbouring Y)"}}}, "structure": {"cell": {"a": 4.757, "c": 6.002}, "sites": [["Y", "1a", 0, 0, 0], ["Y", "2d", "1/3", "2/3", 0.3357], ["Ir", "2d", "1/3", "2/3", 0.831]], "relaxed_in": "r²SCAN", "starting_structure": "a calculated one from the Alexandria database"}, "ground_state": {"method": "r²SCAN", "program": "dft", "energy_above_hull_meV_per_atom": 14, "magnetic_order": "none"}, "notes_on_the_results": {"notes": ["The parameters are for atoms at rest. Velocities are for the γ ray of 73 keV. The splitting has the sign of eQVzz, for the ground level's tabulated quadrupole moment Q of +751 mb (Stone, IAEA, INDC(NDS)-0833, 2021).", "By Löwdin's projections in the DFT code, Ir's d orbitals hold 8.19 electrons, and dxy + dx²−y² − (dxz + dyz)/2 − dz² is 0.00, with z along the axis of Vzz. These counts move charge from anions to cations, so they compare only between sites with like neighbours, and to about 0.03 electron. A positive imbalance makes Vzz more positive, but uneven p orbitals, which aren't counted, often outweigh it.", "The isomer shift is against Ir metal, from the density at the nucleus by a straight line that is fitted to the measured shifts of 7 sites. So few sites make the known error itself unsure, and five of them are complex ions, which we calculated in salts of our own choice."]}, "run_times": {"this_property": ["r²SCAN single point with electric field gradients (5 atoms, 3,888 k-points): 74 s on 4 vCPUs (Intel Xeon).", "r²SCAN single point with electric field gradients on a coarser k-mesh as a check (5 atoms, 1,764 k-points): 15 s on 4 vCPUs (Intel Xeon).", "r²SCAN single point (5 atoms, 864 k-points): 12 s on 4 vCPUs (AMD EPYC).", "Together these used 6.7 vCPU-minutes."]}}